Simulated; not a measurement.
{"formula": "SrMo6Se8", "space_group": "R-3", "property": "orbital make-up of the electronic states", "method": {"name": "r²SCAN, with Löwdin's projections of the states", "program": "our DFT code", "known_error": "In our tests on 61 crystals, our DFT code and VASP agreed within 0.05 eV on a centre and 1 point on a share nine times in ten, but another choice of orbitals often changes a share by 10 to 60% of itself, and typically moves a centre by 0.1 eV, or by 0.3 for an early metal's d and 0.7 for a metal's p."}, "notes": ["Our DFT code projects the states on free atoms' orbitals, made orthogonal by Löwdin's method, and our own script averages over energy, so counts and shares are approximate.", "A shell's centre is the mean energy of the middle 80% of its filled states, over all its element's atoms, and its marks are the means around their 10% and 90% points. Its count includes its share of the bonds, so a formally empty shell has one too.", "Energies are from the Fermi level, and states are counted down to −17 eV. A shell may have gaps between its marks, so its centre is a mean and needn't be a level. Weight in a distant band can pull a mark far out, and the centre too.", "Densities of states are of both spins, and are converged to about 5%, except beside narrow peaks and in dips. Those at the Fermi level are averaged over about 0.1 eV, so beside a steep edge they take in its tail.", "The rest of the states lies in shells that aren't named, such as most elements' outer s, or in no orbital, as between the atoms. Most metals' empty p shells aren't projected on, so their neighbours' counts and shares take in part of that weight.", "The empty d shell of Sr is projected on for the shares, and not for the counts.", "The d shell of Sr is wide enough to take in part of the neighbours' states, so its weight at the Fermi level can be too high.", "These states are calculated without spin–orbit coupling, which would split Se 4p."], "structure": {"cell": {"a": 9.653, "c": 12.143}, "sites": [["Sr", "3a", 0, 0, 0], ["Mo", "18f", 0.0132, 0.165, 0.4091], ["Se", "6c", 0, 0, 0.2451], ["Se", "18f", 0.0057, 0.3716, 0.2504]], "relaxed_in": "r²SCAN", "starting_structure": "a calculated one from the Alexandria database"}, "values": {"filled_shells": {"Mo 4d": {"electrons_per_atom": 5.2, "centre_eV": -2.48, "lower_mark_eV": -6.0, "upper_mark_eV": -0.7}, "Se 4p": {"electrons_per_atom": 4.5, "centre_eV": -3.36, "lower_mark_eV": -5.3, "upper_mark_eV": -1.3}}, "states_at_the_fermi_level_per_eV_per_atom": 0.57, "mean_states_per_eV_per_atom_in_ranges_from_the_fermi_level": {"−1.5 to 0 eV": 0.71, "−0.3 to 0 eV": 0.44, "0 to 0.3 eV": 0.44, "0 to 1.5 eV": 0.087}, "shares_at_the_fermi_level_percent": {"Mo 4d": 63, "Se 4p": 31, "Sr 4d": 1, "the rest": 4}, "states_at_the_fermi_level_per_eV_per_atom_of_its_element": {"Sr 4d": 0.11, "Mo 4d": 0.9, "Se 4p": 0.33}}, "ground_state": {"method": "r²SCAN", "program": "our DFT code", "energy_above_hull_meV_per_atom": 0, "magnetic_order": "none"}, "notes_on_the_results": {"notes": ["Within 1.5 eV of the Fermi level the density of states, per eV and atom and averaged over about 0.1 eV, is highest (1.12) at −1.30 eV. Unaveraged, it is under 0.002, as in a gap or a very light band, from about +0.22 to +1.52 eV.", "The remaining notes are on the crystal's structure and ground state.", "The ground state's Fermi level lies about 0.2 eV below a gap of about 1.3 eV, with 2 holes between them for every 15 atoms."]}, "run_times": {"this_property": ["Our DFT code, r²SCAN single point with density of states, 2 runs (15 atoms, 5×5×5 k-mesh, 10×10×10 k-mesh for the density of states): 37 to 75 s each on 16 vCPUs.", "Of these, the runs added for the analysis of the shells (methods run: r²SCAN) used 20 vCPU-minutes.", "Of these, the runs added for the analysis of the Fermi level (methods run: r²SCAN) used 9.9 vCPU-minutes.", "A calculation may also rest on runs that weren't added for it."]}}